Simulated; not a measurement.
{"series": "Core levels after adsorption of the methylaluminium chlorides on amorphous Al₂O₃ with 7.2 F per nm²", "what_changes": "the number of Cl", "about": "These values are gathered from the members' own records, and the series may have further members that aren't given here. A pair of members is compared in the methods that have both. The methods disagree on it if two put it in opposite orders, each by more than any stated margin, and it's otherwise too close to tell if one is within that margin. Signs are counted likewise. A percentage is null where the mean size is within the margin. Agreement between methods doesn't show that they're right.", "quantities": [{"quantity": "Al 2p3/2 binding energy from the clean face's vacuum level, in eV", "methods_and_checks": ["Plane-wave PAW DFT in VASP 6.6.1, as the difference of total energies with and without a core hole, corrected on a surface for the hole's periodic images. Each functional takes the same structure, which r²SCAN+rVV10 in our DFT code relaxed, mostly from a learned potential's proposal. Each element's binding energies are tied to one measured line, so the functionals' agreement on their size shows little, and it's their changes between members that test them. The runs have a frozen core, and on our test molecules r²SCAN's 2p shifts of Al, Si, P and S were on average 6 to 7% larger than all-electron PySCF's, by up to 0.6 eV, and some metals' were off by as large a share or more. A small shift whose initial- and final-state parts nearly cancel can be off by a larger one. A member with unlike atoms of an element gives the sort that its note names. Unless the quantity names an element, that atom can be of another element from one member to the next, as the one that binds comes first. Outside metals each face has its own zero, its vacuum level, so a change of binding energy between faces includes that of their potentials, and spectra wouldn't show it as it stands. Members can differ in their site and coverage, and their own records have the known errors."], "members": [{"member": "AlMe3", "note": "2p3/2 of Al in AlMe3, bonded to 2 C, and to F of the surface; its own record has a doubt; its sort is unchecked against measurements", "r²SCAN": 80.66, "HSE06": 80.69, "PBEsol": 80.51}, {"member": "AlMe2Cl", "note": "2p3/2 of Al in AlMe2Cl, bonded to 2 C and Cl, and to F of the surface; its sort is unchecked against measurements", "r²SCAN": 80.08, "HSE06": 80.07, "PBEsol": 79.93}, {"member": "AlCl3", "note": "2p3/2 of Al in AlCl3, bonded to 3 Cl, and to F of the surface; its own record has a doubt; its sort is unchecked against measurements", "r²SCAN": 81.73, "HSE06": 81.72, "PBEsol": 81.43}], "agreement": {"margin": 0.1, "all methods": {"on_each_member's_sign": {"agree": 3, "disagree": 0}, "on_each_pair's_order": {"agree": 3, "disagree": 0}}, "HSE06 against r²SCAN": {"on_each_member's_sign": {"agree": 3, "disagree": 0}, "on_each_pair's_order": {"agree": 3, "disagree": 0}, "mean_difference": 0.00333, "mean_absolute_difference_as_percent_of_the_mean_size": 0.0, "mean_absolute_difference_in_changes_between_members_as_percent_of_their_mean_size": 2.4}, "PBEsol against r²SCAN": {"on_each_member's_sign": {"agree": 3, "disagree": 0}, "on_each_pair's_order": {"agree": 3, "disagree": 0}, "mean_difference": -0.2, "mean_absolute_difference_as_percent_of_the_mean_size": 0.2, "mean_absolute_difference_in_changes_between_members_as_percent_of_their_mean_size": 9.1}}}, {"quantity": "shift of the named atom's line from the free molecule's, in eV", "methods_and_checks": ["Plane-wave PAW DFT in VASP 6.6.1, as the difference of total energies with and without a core hole, corrected on a surface for the hole's periodic images. Each functional takes the same structure, which r²SCAN+rVV10 in our DFT code relaxed, mostly from a learned potential's proposal. Each element's binding energies are tied to one measured line, so the functionals' agreement on their size shows little, and it's their changes between members that test them. The runs have a frozen core, and on our test molecules r²SCAN's 2p shifts of Al, Si, P and S were on average 6 to 7% larger than all-electron PySCF's, by up to 0.6 eV, and some metals' were off by as large a share or more. A small shift whose initial- and final-state parts nearly cancel can be off by a larger one. A member with unlike atoms of an element gives the sort that its note names. Unless the quantity names an element, that atom can be of another element from one member to the next, as the one that binds comes first. Outside metals each face has its own zero, its vacuum level, so a change of binding energy between faces includes that of their potentials, and spectra wouldn't show it as it stands. Members can differ in their site and coverage, and their own records have the known errors."], "members": [{"member": "AlMe3", "note": "2p3/2 of Al in AlMe3, bonded to 2 C, and to F of the surface; counted from free AlMe3's Al bonded to 3 C; its own record has a doubt; its sort is unchecked against measurements", "r²SCAN": 1.32, "HSE06": 1.39, "PBEsol": 1.19}, {"member": "AlMe2Cl", "note": "2p3/2 of Al in AlMe2Cl, bonded to 2 C and Cl, and to F of the surface; counted from free AlMe2Cl's Al bonded to 2 C and Cl; its sort is unchecked against measurements", "r²SCAN": -0.37, "HSE06": -0.37, "PBEsol": -0.44}, {"member": "AlCl3", "note": "2p3/2 of Al in AlCl3, bonded to 3 Cl, and to F of the surface; counted from free AlCl3's Al bonded to 3 Cl; its own record has a doubt; its sort is unchecked against measurements", "r²SCAN": -0.91, "HSE06": -0.92, "PBEsol": -0.98}], "agreement": {"margin": 0.1, "all methods": {"on_each_member's_sign": {"agree": 3, "disagree": 0}, "on_each_pair's_order": {"agree": 3, "disagree": 0}}, "HSE06 against r²SCAN": {"on_each_member's_sign": {"agree": 3, "disagree": 0}, "on_each_pair's_order": {"agree": 3, "disagree": 0}, "mean_difference": 0.02, "mean_absolute_difference_as_percent_of_the_mean_size": 3.1, "mean_absolute_difference_in_changes_between_members_as_percent_of_their_mean_size": 3.6}, "PBEsol against r²SCAN": {"on_each_member's_sign": {"agree": 3, "disagree": 0}, "on_each_pair's_order": {"agree": 3, "disagree": 0}, "mean_difference": -0.09, "mean_absolute_difference_as_percent_of_the_mean_size": 10.4, "mean_absolute_difference_in_changes_between_members_as_percent_of_their_mean_size": 2.7}}}, {"quantity": "C 1s binding energy from the clean face's vacuum level, in eV", "methods_and_checks": ["Plane-wave PAW DFT in VASP 6.6.1, as the difference of total energies with and without a core hole, corrected on a surface for the hole's periodic images. Each functional takes the same structure, which r²SCAN+rVV10 in our DFT code relaxed, mostly from a learned potential's proposal. Each element's binding energies are tied to one measured line, so the functionals' agreement on their size shows little, and it's their changes between members that test them. The runs have a frozen core, and on our test molecules r²SCAN's 2p shifts of Al, Si, P and S were on average 6 to 7% larger than all-electron PySCF's, by up to 0.6 eV, and some metals' were off by as large a share or more. A small shift whose initial- and final-state parts nearly cancel can be off by a larger one. A member with unlike atoms of an element gives the sort that its note names. Unless the quantity names an element, that atom can be of another element from one member to the next, as the one that binds comes first. Outside metals each face has its own zero, its vacuum level, so a change of binding energy between faces includes that of their potentials, and spectra wouldn't show it as it stands. Members can differ in their site and coverage, and their own records have the known errors."], "members": [{"member": "AlMe3", "note": "1s of C in AlMe3, bonded to 3 H, and to Al of the surface; its own record has a doubt; its sort is unchecked against measurements", "r²SCAN": 290.55, "HSE06": 290.61, "PBEsol": 290.56}, {"member": "AlMe2Cl", "note": "1s of C in AlMe2Cl, bonded to 3 H and Al; its sort is unchecked against measurements", "r²SCAN": 289.29, "HSE06": 289.35, "PBEsol": 289.37}], "agreement": {"margin": 0.1, "all methods": {"on_each_member's_sign": {"agree": 2, "disagree": 0}, "on_each_pair's_order": {"agree": 1, "disagree": 0}}, "HSE06 against r²SCAN": {"on_each_member's_sign": {"agree": 2, "disagree": 0}, "on_each_pair's_order": {"agree": 1, "disagree": 0}, "mean_difference": 0.06, "mean_absolute_difference_as_percent_of_the_mean_size": 0.0, "mean_absolute_difference_in_changes_between_members_as_percent_of_their_mean_size": 0.0}, "PBEsol against r²SCAN": {"on_each_member's_sign": {"agree": 2, "disagree": 0}, "on_each_pair's_order": {"agree": 1, "disagree": 0}, "mean_difference": 0.045, "mean_absolute_difference_as_percent_of_the_mean_size": 0.0, "mean_absolute_difference_in_changes_between_members_as_percent_of_their_mean_size": 5.6}}}, {"quantity": "shift from the substrate's own line, of a surface atom that the species has changed, in eV", "methods_and_checks": ["Plane-wave PAW DFT in VASP 6.6.1, as the difference of total energies with and without a core hole, corrected on a surface for the hole's periodic images. Each functional takes the same structure, which r²SCAN+rVV10 in our DFT code relaxed, mostly from a learned potential's proposal. Each element's binding energies are tied to one measured line, so the functionals' agreement on their size shows little, and it's their changes between members that test them. The runs have a frozen core, and on our test molecules r²SCAN's 2p shifts of Al, Si, P and S were on average 6 to 7% larger than all-electron PySCF's, by up to 0.6 eV, and some metals' were off by as large a share or more. A small shift whose initial- and final-state parts nearly cancel can be off by a larger one. A member with unlike atoms of an element gives the sort that its note names. Unless the quantity names an element, that atom can be of another element from one member to the next, as the one that binds comes first. Outside metals each face has its own zero, its vacuum level, so a change of binding energy between faces includes that of their potentials, and spectra wouldn't show it as it stands. Members can differ in their site and coverage, and their own records have the known errors."], "members": [{"member": "AlMe3", "note": "2p3/2 of surface Al bonded to F and 3 O, and to C of the species; its own record has a doubt; its sort is unchecked against measurements", "r²SCAN": -0.06, "HSE06": -0.09, "PBEsol": -0.09}, {"member": "AlMe2Cl", "note": "2p3/2 of surface Al bonded to F and 3 O, and to Cl of the species; its sort is unchecked against measurements", "r²SCAN": 0.61, "HSE06": 0.59, "PBEsol": 0.51}, {"member": "AlCl3", "note": "2p3/2 of surface Al bonded to F and 4 O, and to Cl of the species; its own record has a doubt; its sort is unchecked against measurements", "r²SCAN": 0.64, "HSE06": 0.61, "PBEsol": 0.54}], "agreement": {"margin": 0.1, "all methods": {"on_each_member's_sign": {"agree": 2, "disagree": 0, "too_close_to_tell": 1}, "on_each_pair's_order": {"agree": 2, "disagree": 0, "too_close_to_tell": 1}}, "HSE06 against r²SCAN": {"on_each_member's_sign": {"agree": 2, "disagree": 0, "too_close_to_tell": 1}, "on_each_pair's_order": {"agree": 2, "disagree": 0, "too_close_to_tell": 1}, "mean_difference": -0.0267, "mean_absolute_difference_as_percent_of_the_mean_size": 6.1, "mean_absolute_difference_in_changes_between_members_as_percent_of_their_mean_size": 1.4}, "PBEsol against r²SCAN": {"on_each_member's_sign": {"agree": 2, "disagree": 0, "too_close_to_tell": 1}, "on_each_pair's_order": {"agree": 2, "disagree": 0, "too_close_to_tell": 1}, "mean_difference": -0.0767, "mean_absolute_difference_as_percent_of_the_mean_size": 17.6, "mean_absolute_difference_in_changes_between_members_as_percent_of_their_mean_size": 10.0}}}, {"quantity": "Cl 2p3/2 binding energy from the clean face's vacuum level, in eV", "methods_and_checks": ["Plane-wave PAW DFT in VASP 6.6.1, as the difference of total energies with and without a core hole, corrected on a surface for the hole's periodic images. Each functional takes the same structure, which r²SCAN+rVV10 in our DFT code relaxed, mostly from a learned potential's proposal. Each element's binding energies are tied to one measured line, so the functionals' agreement on their size shows little, and it's their changes between members that test them. The runs have a frozen core, and on our test molecules r²SCAN's 2p shifts of Al, Si, P and S were on average 6 to 7% larger than all-electron PySCF's, by up to 0.6 eV, and some metals' were off by as large a share or more. A small shift whose initial- and final-state parts nearly cancel can be off by a larger one. A member with unlike atoms of an element gives the sort that its note names. Unless the quantity names an element, that atom can be of another element from one member to the next, as the one that binds comes first. Outside metals each face has its own zero, its vacuum level, so a change of binding energy between faces includes that of their potentials, and spectra wouldn't show it as it stands. Members can differ in their site and coverage, and their own records have the known errors."], "members": [{"member": "AlMe2Cl", "note": "2p3/2 of Cl in AlMe2Cl, bonded to Al, and to Al of the surface; its sort is unchecked against measurements", "r²SCAN": 205.85, "HSE06": 205.85, "PBEsol": 205.8}, {"member": "AlCl3", "note": "2p3/2 of Cl in AlCl3, bonded to Al, and to Al of the surface; its own record has a doubt; its sort is unchecked against measurements", "r²SCAN": 206.15, "HSE06": 206.16, "PBEsol": 206.09}], "agreement": {"margin": 0.1, "all methods": {"on_each_member's_sign": {"agree": 2, "disagree": 0}, "on_each_pair's_order": {"agree": 1, "disagree": 0}}, "HSE06 against r²SCAN": {"on_each_member's_sign": {"agree": 2, "disagree": 0}, "on_each_pair's_order": {"agree": 1, "disagree": 0}, "mean_difference": 0.005, "mean_absolute_difference_as_percent_of_the_mean_size": 0.0, "mean_absolute_difference_in_changes_between_members_as_percent_of_their_mean_size": 3.3}, "PBEsol against r²SCAN": {"on_each_member's_sign": {"agree": 2, "disagree": 0}, "on_each_pair's_order": {"agree": 1, "disagree": 0}, "mean_difference": -0.055, "mean_absolute_difference_as_percent_of_the_mean_size": 0.0, "mean_absolute_difference_in_changes_between_members_as_percent_of_their_mean_size": 3.3}}}]}